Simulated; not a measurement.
{"formula": "Pd4Sb", "space_group": "Cmmm", "property": "plasma frequency and Fermi velocity", "method": {"name": "r²SCAN", "program": "The DFT code and BoltzTraP2 26.3.1", "known_error": "In our tests on 28 metals, its plasma frequencies missed the measured ones by 13% in the median and were mostly too high, most of all in the magnets Fe and FeSn, at 1.7 and 2.6 times the measured."}, "notes": ["BoltzTraP2 interpolated the bands from 1035 irreducible k-points. The sums over the Fermi surface are at 300 K, without spin–orbit coupling. The plasma frequency is Drude's, unscreened. All electrons are taken to have one mean free path λ, which isn't calculated. Correlations that make electrons heavier are left out."], "structure": {"cell": {"a": 4.058, "b": 10.774, "c": 3.99}, "sites": [["Pd", "4i", 0, 0.3429, 0], ["Pd", "4j", 0, 0.1577, 0.5], ["Sb", "2a", 0, 0, 0]], "relaxed_in": "r²SCAN", "starting_structure": "a calculated one from the Alexandria database"}, "values": {"plasma_frequency_eV": 5.59, "rms_fermi_velocity_1e5_m_per_s": 6.86, "resistivity_times_mean_free_path_1e-16_ohm_m2": 11.5, "lowest_plasma_frequency_eV": 5.22, "highest_plasma_frequency_eV": 6.25, "resistivity_times_mean_free_path_along_best_axis_1e-16_ohm_m2": 9.83, "resistivity_times_mean_free_path_along_worst_axis_1e-16_ohm_m2": 13.1}, "ground_state": {"method": "r²SCAN", "program": "dft", "energy_above_hull_meV_per_atom": 71, "magnetic_order": "none"}, "notes_on_the_results": {"notes": ["The plasma frequency is 6.25 eV along b, 5.24 along c and 5.22 along a, with a root mean square of 5.59. On their own k-mesh, these sums have 0.44 states per eV and atom at the Fermi level.", "The resistivity times λ is 9.83 × 10⁻¹⁶ Ω m² along b, 12.0 along a and 13.1 along c, with a harmonic mean of 11.5.", "The remaining notes are on the crystal's structure and ground state.", "Another structure of this formula, one built by analogy with a form of LiPd₃Sb, in space group P-1, lies 64 meV per atom below the crystal."]}, "run_times": {"this_property": ["r²SCAN single point with band energies, 4 runs (5 atoms, 480 k-points): from 20 s to 34 s (both of those: bands at 320 k-points) on 4 vCPUs (Intel Xeon), summing to 99 s.", "r²SCAN single point with band energies (5 atoms, 480 k-points, bands at 1,035 k-points): 14 s on 16 vCPUs (Intel Xeon).", "BoltzTraP2, band interpolation and Boltzmann transport, 3 runs (5 atoms, 4 bands): from 9 s (1,035 irreducible k-points) to 11 s (156 irreducible k-points) on 4 vCPUs (AMD EPYC), summing to 30 s.", "Together these used 12 vCPU-minutes."]}}